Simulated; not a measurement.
{"formula": "YNi2P2", "space_group": "I4/mmm", "property": "electron–phonon coupling and superconductivity", "method": {"name": "Harmonic phonons and their coupling to the electrons by linear response in r²SCAN, without spin–orbit coupling, and then the isotropic Eliashberg equations, with an assumed μ* of 0.13, the conventional value (arXiv:cond-mat/9604124), which we take at the phonons' root mean square energy", "program": "dft", "known_error": "In our tests on 39 superconductors it gave 0.3 to 5.5 times the measured transition temperature, and typically 1.3 times, on 20 its λ was typically 1.5 times the value inferred from experiment, and a few metals that hardly superconduct, or don't, got transitions of up to 12 K."}, "notes": ["The mesh of phonons stands for a supercell 12 Å wide. The electrons' smearing of 0.4 eV, with which the phonons were calculated, can hide a weak charge-density wave. For the sums over the Fermi surface, the phonons and their coupling were interpolated onto a much denser mesh.", "A transition temperature of zero means that none was found down to 0.1 K."], "caution": "Some of these results are doubtful; see the notes after them.", "values": {"electron_phonon_coupling_lambda": 0.28, "lambda_by_the_element_that_moves": {"Y": 0.06, "Ni": 0.13, "P": 0.09}, "three_lowest_branches_share_of_lambda_percent": 29, "most_strongly_coupled_share_of_the_zone_that_gives_half_of_lambda_percent": 40, "superconducting_temperature_K": 0.0, "superconducting_temperature_at_other_mu_star_K": {"0.10": 0, "0.16": 0}, "superconducting_temperature_anisotropic_K": 0.0, "sommerfeld_coefficient_with_phonon_enhancement_mJ_per_K2_per_mol_of_formula_units": 4.9, "states_of_both_spins_at_fermi_level_per_eV_per_atom": 0.32, "plasma_energy_eV": 4.2, "root_mean_square_fermi_speed_1e6_m_per_s": 0.54, "coupling_weighted_logarithmic_mean_phonon_energy_meV": 22, "coupling_weighted_root_mean_square_phonon_energy_meV": 27, "lambda_times_mean_square_phonon_energy_meV2": 200, "phonon_energy_below_which_half_of_lambda_lies_meV": 19, "highest_phonon_energy_meV": 48}, "structure": {"cell": {"a": 3.864, "c": 9.327}, "sites": [["Y", "2a", 0, 0, 0], ["Ni", "4d", 0, 0.5, 0.25], ["P", "4e", 0, 0, 0.3757]], "relaxed_in": "r²SCAN", "starting_structure": "a calculated one from the Materials Project"}, "ground_state": {"method": "r²SCAN", "program": "dft", "energy_above_hull_meV_per_atom": 0, "magnetic_order": "none"}, "notes_on_the_results": {"notes": ["With an eighth of the points on the mesh for the Fermi surface, λ comes out within 1%. The full mesh's density of states is within 3% of the converged one. The phonons' own mesh wasn't refined. The phonons were calculated directly at none of the wavevectors that would double the primitive cell, so an instability there could be missed."]}, "run_times": {"this_property": ["r²SCAN single point, 2 runs (5 atoms): 4 s (147 k-points) and 10 s (1,600 k-points) on 4 vCPUs (AMD EPYC).", "r²SCAN relaxation (5 atoms, 512 k-points, 3 steps): 8 s on 4 vCPUs (AMD EPYC).", "r²SCAN DFPT electron–phonon coupling with its ground state, Boltzmann resistivity and Eliashberg equations (5 atoms, 9×9×9 k-mesh, 3×3×3 q-mesh, 22×22×22 fine k- and q-mesh): 6.3 min on 60 vCPUs (AMD EPYC).", "Together these used 6.3 vCPU-hours."]}}